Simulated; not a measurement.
{"formula": "NbCoRuZn", "space_group": "F-43m", "property": "surface energy and work function", "of": {"face": "(1 0 0)", "termination": "half a plane of NbZn, with CoRu at 1.51 Å beneath it as cut"}, "method": {"name": "r²SCAN on a slab", "program": "dft", "known_error": "In our r²SCAN tests on four faces of Fe and Ni, work functions were 0.25 to 1.0 eV too low, and Fe's mean surface energy matched measurement; other magnets' are untested."}, "notes": ["The slab was started in the crystal's magnetic order, and no other was tried at the face.", "The surface stress is rough: in our test on one face of a metal, it went from 0.8 to 1.9 N/m with the mesh and the thickness.", "The moments are sizes, for each element's outermost atoms, however deep those lie. Each is within a sphere whose radius is about 0.4 of its atom's shortest bond, so a change in that bond at the face changes the value by that alone.", "The cut leaves half of one plane on each side, and a face that ends in a whole plane can have very different values.", "The cut breaks 21.9 Nb–Zn (3.01 to 3.02 Å), 11.0 Co–Ru (3.01 Å), 11.0 Co–Zn (2.61 Å), 11.0 Nb–Co (2.61 Å), 11.0 Nb–Ru (2.61 Å) and 11.0 Ru–Zn (2.61 Å) bonds per nm², for the two new faces together.", "The slab is bare and stoichiometric. A learned potential (PET-OMat) chose its cut and starting positions, from which r²SCAN relaxed it. A reconstruction may have been missed, and no other thickness was tried.", "The remaining notes are on the crystal's structure and ground state.", "r²SCAN puts the magnetic metals Cr, Fe and Co too low in energy beside many of their compounds, so one that has been made can seem unstable, most of all where that element is among its competing phases.", "r²SCAN can give a metal moments that are too large, or that the real one lacks, and can choose the wrong order."], "structure": {"cell": {"a": 6.033}, "sites": [["Nb", "4a", 0, 0, 0], ["Co", "4c", 0.25, 0.25, 0.25], ["Ru", "4d", 0.75, 0.75, 0.75], ["Zn", "4b", 0.5, 0.5, 0.5]], "relaxed_in": "r²SCAN", "starting_structure": "a calculated one from the Open Quantum Materials Database", "slab": {"atoms": 32, "thickness_A": 12.0, "surface_cell": {"a": 6.04, "b": 6.04, "gamma": 90.0}}}, "values": {"surface_energy_J_per_m2": 2.89, "work_function_eV": 3.77, "tensile_surface_stress_averaged_over_directions_N_per_m": 3.8, "outer_atoms_move_out_from_slab_middle_A": {"Nb": -0.26, "Zn": -0.06}, "moment_within_spheres_of_topmost_atoms_μB": {"Co": 1.52}, "their_moment_within_spheres_in_the_crystal_μB": {"Co": 0.95}}, "ground_state": {"method": "r²SCAN", "program": "dft", "energy_above_hull_meV_per_atom": 25, "magnetic_order": "antiferromagnetic"}, "notes_on_the_results": {"notes": ["Another cut of this face gives 2.76 J/m², as the mean of its two sides.", "Another cut of this face gives 2.74 J/m²."]}, "run_times": {"this_property": ["The learned potential PET-OMat, first guess at the structure, which DFT may not use (8 atoms): 9 s on 4 vCPUs (AMD EPYC).", "The learned potential PET-OMat, screening and relaxations of candidate slabs, 3 runs (at most 96 atoms): from 30 s (1 face) to 76 s (8 faces) on 16 vCPUs, summing to 2.3 min.", "r²SCAN relaxation in a fixed cell, 6 runs (spin-polarised, cell with vacuum): from 46 s (16 atoms, 81 k-points, 5 steps) to 5.2 min (24 atoms, 45 k-points, 7 steps) on 16 vCPUs, summing to 19 min.", "r²SCAN single point, 10 runs (spin-polarised): from 34 s (8 atoms, 1,859 k-points) to 4.6 min (32 atoms, 81 k-points, cell with vacuum) on 16 vCPUs, summing to 23 min.", "Together these used 12 vCPU-hours.", "These runs were for 6 cuts of its faces together."]}}